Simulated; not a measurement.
{"formula": "NiPdSi", "space_group": "P-62m", "property": "Seebeck coefficient against doping and temperature", "of": {"carriers": "electrons"}, "method": {"name": "Boltzmann equation at a constant relaxation time, on HSE06's bands with spin–orbit coupling, as our own script fitted them to its levels and r²SCAN's", "program": "The DFT code and BoltzTraP2 26.3.1", "known_error": "In our tests on five undoped semimetals at 300 K, it had the wrong sign in two, and missed the measured coefficients by 8 to 79 μV/K, while it gave another, Fe₂VAl, a false gap of about 1 eV. In later tests with the DFT code on ScAs and WSi₂, whose bands overlap by over 1 eV, it had the right signs, and missed their small coefficients by up to 7 μV/K. Our only test on a doped crystal whose bands overlap by over 0.1 eV in r²SCAN was Cu₃SbSe₄, which is really a semiconductor, and there it missed measured coefficients by up to 370 μV/K."}, "notes": ["Each mass is that of one parabolic band with as many electrons and the same conductivity or Seebeck coefficient. Those are of the electrons alone, and count the undoped crystal's own among them.", "The values without an axis are for grains of all orientations side by side.", "While one sign of carrier conducts, the coefficient depends on how the relaxation time changes with energy, and not on its length. The second set of values has scattering in proportion to the density of states, which in doped crystals missed measurements by more, nearly always falling short, and sometimes had the wrong sign. Among undoped semimetals it had the measured sign in CoSi, NbP, NbAs, TaAs and ScAs, but on r²SCAN's bands not in Fe₂VAl.", "Doping only moves the Fermi level in the static crystal's bands, which is crude at 10²¹ per cm³. Phonon drag and polarons are left out, and whether the crystal can be so doped or so heated isn't calculated.", "The remaining notes are on the crystal's structure and ground state.", "A real form can lie above another if it is made at high pressure or temperature. DFT can also misrank two forms, as r²SCAN puts rutile above anatase, and hcp Co above bcc."], "caution": "Some of these results are doubtful; see the notes after them.", "structure": {"cell": {"a": 6.07, "c": 3.507}, "sites": [["Ni", "3f", 0.2523, 0, 0], ["Pd", "3g", 0.5989, 0, 0.5], ["Si", "1b", 0, 0, 0.5], ["Si", "2c", "1/3", "2/3", 0]], "relaxed_in": "r²SCAN", "starting_structure": "a calculated one from the Materials Project"}, "values": {"seebeck_coefficient_microvolt_per_K": null}, "ground_state": {"method": "r²SCAN", "program": "dft", "energy_above_hull_meV_per_atom": 41, "magnetic_order": "none"}, "notes_on_the_results": {"notes": ["The fit to HSE06's levels misses by more than our check allows. The interpolation misses further points by about 16 meV, which is more than our check allows. So the figures are only a guide, and aren't counted as this crystal's values.", "The bands are r²SCAN's, corrected by a fit to HSE06's own levels at 63 k-points. Near the edges the fit misses a point that is left out of it by about 62 meV, on average.", "The bands have an overlap of 1.46 eV, against an overlap of 1.14 eV in r²SCAN with spin–orbit coupling. A narrow gap or an overlap can change much with the method, and these results with it. HSE06 was made self-consistent on a thin k-mesh, which can widen a narrow gap by about 0.05 eV.", "Within 0.3 eV of their bottom, the conduction bands have minima at a point near k = (0, 0, 0.18) (2 valleys, with one spin), at Γ (one valley, 0.07 eV higher) and at a point near k = (0, 0, 0.12) (2 valleys, with one spin, 0.28 eV higher). Here k is in the reciprocal axes of the conventional cell. Near the conduction band's bottom the fit misses one of HSE06's own levels by 81 meV, so a valley there may be only the fit's, and the electrons' masses and coefficients may be well off. Valleys with a barrier of under 15 meV between them count as one. Where the coupling parts the spins, a valley that is named for a point may lie beside it.", "BoltzTraP2 interpolated the bands from 744 k-points that symmetry leaves distinct, and misses further points in and around the overlap by about 16 meV.", "If the real crystal has a gap, even HSE06 may leave it too narrow or closed, since the structure was relaxed without one, which can move the bonds that set it.", "The undoped crystal's own electrons and holes change the coefficient by 10 μV/K or more up to 10²¹ per cm³ at 300 K, up to 10²¹ at 600 K and up to 10²¹ at 900 K, and the second set's often at heavier doping and lower temperature too. Those values, of which some even have their sign reversed, hang on the overlap, and on giving electrons and holes the same relaxation time.", "The undoped values hang on the overlap, and the coefficient above all on the assumption that electrons and holes have the same relaxation time. At 900 K the two sets disagree even in its sign, so the bands alone don't settle it.", "No doping that was calculated gives the coefficient the carriers' own sign, so they have no power factor.", "The remaining notes are on the crystal's structure and ground state.", "The crystal lies 41 meV per atom above another structure of this formula, one built by analogy with a form of NiPdGe, in space group P4/nmm."]}, "run_times": {"this_property": ["r²SCAN+SOC single point with band energies, 11 runs (9 atoms, 588 k-points): from 26 s (bands at 9 k-points) to 55 s (bands at 125 k-points) on 16 vCPUs (AMD EPYC), summing to 7.0 min.", "Gaussian-process model of a hybrid's correction to the bands, 5 runs: 3 to 5 s each on 4 vCPUs (AMD EPYC), summing to 21 s.", "HSE06+SOC single point with band energies, 4 runs (9 atoms, 45 k-points, light settings): from 4.8 min (bands at 12 k-points) to 9.4 min (bands at 18 k-points) on 16 vCPUs (AMD EPYC), summing to 29 min.", "BoltzTraP2, band interpolation and Boltzmann transport (9 atoms, 34 bands, 744 irreducible k-points): 1.7 min on 4 vCPUs (AMD EPYC).", "BoltzTraP2, band interpolation and search for valleys (9 atoms, 34 bands, 744 irreducible k-points): 64 s on 4 vCPUs (AMD EPYC).", "Together these used 9.8 vCPU-hours."]}}